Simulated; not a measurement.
{"formula": "Hf2ZrN4", "space_group": "Cmcm", "property": "dielectric response", "method": {"name": "r²SCAN perturbation theory, at 0 K", "program": "dft", "known_error": "In our tests against measurements, in r²SCAN, electronic permittivities over 5, in transition metals' compounds, were typically 16% too high (12 crystals), and static ones over 40 were from 6 to 130% too high, the largest worst (8, mostly measured at room temperature)."}, "notes": ["The indices and the reflectance, at normal incidence, hold well below the gap and above the vibrations, and the polarisability is by Clausius and Mossotti's relation. A single permittivity is a mean over directions, and the single index and the reflectance follow from the mean electronic permittivity. The principal indices are listed lowest first, and the birefringence is their spread.", "Tensors have x along a and y in the plane of a and b, and a Born tensor is that of the atom at its site's listed position, with a row for each direction of the field. An element's sites are numbered in the structure's order.", "The listed frequencies are harmonic, at Γ and transverse, with each degenerate set given once. Stability away from Γ wasn't calculated.", "The values leave out spin–orbit coupling."], "caution": "Some of these results are doubtful; see the notes after them.", "structure": {"cell": {"a": 3.105, "b": 10.362, "c": 10.425}, "sites": [["Hf", "8f", 0, 0.3684, 0.0726], ["Zr", "4c", 0, 0.1151, 0.25], ["N", "4a", 0, 0, 0], ["N", "4c", 0, 0.4726, 0.25], ["N", "8f", 0, 0.27, 0.6205]], "relaxed_in": "r²SCAN", "starting_structure": "a calculated one from the Open Quantum Materials Database"}, "values": {"static_permittivity": 59.2, "electronic_permittivity": 10.7, "ionic_permittivity": 48.5, "refractive_index": 3.28, "principal_refractive_indices": [3.02, 3.319, 3.476], "birefringence": 0.456, "reflectance_below_the_gap": 0.283, "electronic_polarisability_Å3_per_formula_unit": 15.3, "static_permittivity_tensor": [[68.8, 0, 0], [0, 57.4, 0], [0, 0, 51.5]], "electronic_permittivity_tensor": [[12.1, 0, 0], [0, 11.0, 0], [0, 0, 9.12]], "born_charges_e": [{"site": "Hf", "mean": 5.71, "tensor": [[6.18, 0, 0], [0, 6.13, 0.9], [0, -0.03, 4.82]]}, {"site": "Zr", "mean": 5.33, "tensor": [[6.39, 0, 0], [0, 5.29, 0], [0, 0, 4.32]]}, {"site": "N1", "mean": -4.29, "tensor": [[-5.32, 0, 0], [0, -4.39, 0.62], [0, 0.98, -3.18]]}, {"site": "N2", "mean": -4.27, "tensor": [[-4.1, 0, 0], [0, -4.53, 0], [0, 0, -4.17]]}, {"site": "N3", "mean": -4.09, "tensor": [[-4.66, 0, 0], [0, -4.32, -0.26], [0, -0.63, -3.3]]}], "infrared_active_frequencies_cm-1": [47, 89, 136, 168, 225, 258, 263, 272, 367, 421, 430, 432, 528, 558, 592, 642, 716, 718], "permittivity_that_each_adds": [5.73, 0.01, 0.0, 2.22, 0.23, 2.17, 13.9, 18.9, 3.75, 1.26, 0.05, 0.01, 0.02, 0.03, 0.19, 0.02, 0.01, 0.02], "other_optical_frequencies_cm-1": [47, 92, 94, 98, 141, 142, 183, 189, 232, 285, 296, 402, 450, 450, 470, 470, 522, 545, 557, 689, 703], "highest_polar_longitudinal_frequency_cm-1": 728}, "ground_state": {"method": "r²SCAN", "program": "dft", "energy_above_hull_meV_per_atom": 0, "magnetic_order": "none"}, "notes_on_the_results": {"notes": ["The k-mesh may be coarse for the vibrations. It wasn't refined further, since a small error in their forces would change the static permittivity by under 4%.", "The least direct gap is only 0.49 eV in r²SCAN, whose gaps are usually too narrow, so the electronic permittivity and the figures that follow from it may be too large. In our tests r²SCAN's ε∞ was 7% above measurement in GaAs, but 29% in Cu₂O, whose band edge has d states.", "Of the 48.5 that the ions add to the mean permittivity, 18.9 comes from the vibration at 272 cm⁻¹ (kinetic energy 88% N), 13.9 from that at 263 cm⁻¹ (87% N and 13% Hf) and 5.73 from that at 47 cm⁻¹ (67% Hf, 17% Zr and 15% N). The polar vibrations' mean frequency, weighted by what each adds and taken over inverse squares, is 123 cm⁻¹.", "The lowest optical vibration's kinetic energy is 67% Hf, 17% Zr and 15% N, and the highest one's 100% N.", "With so narrow a gap the electronic permittivity can be far off.", "The structure's symmetry forbids piezoelectricity.", "The remaining notes are on the crystal's structure and ground state.", "In r²SCAN, a gap as narrow as this crystal's is often half the real one, or less."]}, "run_times": {"this_property": ["r²SCAN DFPT Γ-point phonons, permittivity and Born charges with their ground state (14 atoms, 240 k-points, further k-points of its own for the field's response): 2.3 min on 16 vCPUs (AMD EPYC)."]}}